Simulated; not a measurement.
{"formula": "CrAs2", "space_group": "C2/m", "property": "electric field gradients and quadrupole couplings", "method": {"name": "r²SCAN", "program": "dft", "known_error": "In our tests on 74 crystals, none a known magnet or with a U, 83 quadrupole couplings lay typically 10% from the measured ones, but small ones can be far off, and in four salts with nearly degenerate d orbitals Fe's Mössbauer splittings were mostly 1.6 to 3 times too large."}, "notes": ["The gradients are for atoms at rest. Vzz is the tensor's principal value of largest size. A coupling is the size of eQVzz/h, for the isotope's tabulated quadrupole moment Q (Stone, IAEA, INDC(NDS)-0833, 2021). A site's number counts its element's sites in the structure's order.", "The gradients are those of the magnetic state, whose order, uneven filling of the orbitals or slight distortion can give a site a gradient or an asymmetry that the structure's symmetry forbids. Where it makes a site's atoms differ, the largest is given. An NQR line leaves out the hyperfine field of that order, which would split it.", "The remaining notes are on the crystal's structure and ground state.", "A real form can lie above another if it is made at high pressure or temperature. DFT can also misrank two forms, as r²SCAN puts rutile above anatase, and hcp Co above bcc.", "r²SCAN puts the magnetic metals Cr, Fe and Co too low in energy beside many of their compounds, so one that has been made can seem unstable, most of all where that element is among its competing phases.", "r²SCAN can give a metal moments that are too large, or that the real one lacks, and can choose the wrong order."], "caution": "Some of these results are doubtful; see the notes after them.", "structure": {"cell": {"a": 8.974, "b": 3.434, "c": 7.483, "beta": 120.58}, "sites": [["Cr", "4i", 0.1598, 0, 0.2034], ["As", "4i", 0.1483, 0, 0.5363], ["As", "4i", 0.4045, 0, 0.0948]], "relaxed_in": "r²SCAN", "starting_structure": "a calculated one from the Materials Project"}, "values": {"sites": {"Cr": {"Vzz_1e21_V_per_m2": -1.09, "asymmetry": 0.63, "isotope": "53Cr", "quadrupole_coupling_size_MHz": 3.96, "highest_NQR_line_MHz": 2.1}, "As1": {"Vzz_1e21_V_per_m2": 15.3, "asymmetry": 0.91, "Vzz_axis": "along a", "isotope": "75As", "quadrupole_coupling_size_MHz": 115, "highest_NQR_line_MHz": 65.0}, "As2": {"Vzz_1e21_V_per_m2": 5.94, "asymmetry": 0.25, "Vzz_axis": "at 43° to its shortest bond (to Cr)", "isotope": "75As", "quadrupole_coupling_size_MHz": 44.7, "highest_NQR_line_MHz": 22.6}}}, "ground_state": {"method": "r²SCAN", "program": "dft", "energy_above_hull_meV_per_atom": 184, "magnetic_order": "antiferromagnetic"}, "notes_on_the_results": {"notes": ["By Löwdin's projections, As1's p orbital along the axis of Vzz holds 0.97 electrons, and the two across it 1.22 each on average; As2's p orbital along the axis of Vzz holds 1.10 electrons, and the two across it 1.18 each on average. These counts move charge from anions to cations, so they compare only between sites with like neighbours, and to about 0.03 electron. In our tests such counts followed large changes of a gradient, but not always those of about 10%.", "At Cr, a coarser mesh of k-points may change the gradient by up to a quarter, or by 0.04 × 10²¹ V/m² where it is small.", "Where the asymmetry is near 1, Vzz's sign and axis say little.", "The remaining notes are on the crystal's structure and ground state.", "The crystal lies 184 meV per atom above another structure of this formula, one built by analogy with a form of CrSb₂, in space group Pnnm."]}, "run_times": {"this_property": ["r²SCAN single point with electric field gradients, 2 runs (12 atoms, spin-polarised): 44 s (480 k-points) and 89 s (960 k-points) on 16 vCPUs (AMD EPYC).", "r²SCAN single point (12 atoms, 576 k-points, spin-polarised): 69 s on 16 vCPUs (AMD EPYC).", "Together these used 54 vCPU-minutes."]}}